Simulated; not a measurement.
{"formula": "KTi(SO4)2·H2O", "space_group": "P2_1/m", "property": "Bader charges", "method": {"name": "r²SCAN+U (U = 1.4 eV on Ti), with Bader's analysis of the density", "program": "our DFT code", "known_error": "In our tests on over 100 crystals, our DFT code's and VASP's mean charges of an element differed by 0.01 e in the median, and by about 0.3 e at most, in perchlorates, where our DFT code's match a calculation with all the electrons."}, "notes": ["Sites are numbered by element in the order of the structure's list, and are given only where an element's atoms differ by 0.05 e or more.", "A Bader charge is not an oxidation state: in a salt it's usually smaller, and in an alloy it also counts how the atoms share the space.", "Our own script averages the atoms' charges, and gives any maximum of the density on a bond between two like atoms of a non-metal or metalloid to those atoms.", "The remaining notes are on the crystal's structure and ground state.", "r²SCAN+U can choose the wrong magnetic order, or give one to a crystal that really has none.", "A U can give moments to a compound with one d electron that really has none, as it does the metal SrVO₃, and VO₂, whose ions really pair."], "caution": "The crystal's structure or ground state is in some doubt; see the notes after the results.", "structure": {"cell": {"a": 7.642, "b": 5.292, "c": 9.101, "beta": 101.56}, "sites": [["K", "2e", 0.0722, 0.25, 0.2183], ["Ti", "2e", 0.586, 0.25, 0.2342], ["H", "2e", 0.4775, 0.25, 0.5027], ["H", "2e", 0.6931, 0.25, 0.5363], ["S", "2e", 0.165, 0.25, 0.644], ["S", "2e", 0.6653, 0.25, 0.8854], ["O", "2e", 0.2496, 0.25, 0.514], ["O", "2e", 0.5625, 0.25, 0.0064], ["O", "2e", 0.5854, 0.25, 0.4593], ["O", "2e", 0.8567, 0.25, 0.9383], ["O", "2e", 0.9715, 0.25, 0.6079], ["O", "4f", 0.2267, 0.023, 0.7416], ["O", "4f", 0.3887, 0.523, 0.2116]], "relaxed_in": "r²SCAN+U (U = 1.4 eV on Ti)", "starting_structure": "a measured one from the Crystallography Open Database"}, "values": {"mean_charges_e": {"K": 0.9, "Ti": 2.17, "H": 0.66, "S": 4.09, "O": -1.4}, "charges_of_unlike_sites_e": {"O1": -1.42, "O2": -1.42, "O3": -1.25, "O4": -1.42, "O5": -1.42, "O6": -1.41, "O7": -1.42}, "mean_basin_volumes_Å3": {"K": 19.1, "Ti": 8.2, "H": 1.8, "S": 3.5, "O": 15.5}}, "ground_state": {"method": "r²SCAN+U", "program": "our DFT code", "energy_above_hull_meV_per_atom": 4, "magnetic_order": "ferromagnetic", "kind_of_order_is_decided_in_this_method": false}, "notes_on_the_results": {"notes": ["The remaining notes are on the crystal's structure and ground state.", "The magnetic order is undecided, since the lowest states are too close to rank with confidence.", "The gap depends on the order: in r²SCAN+U and on the same k-points, another state, with opposed spins and no net moment, has a gap that is 0.18 eV wider."]}, "run_times": {"this_property": ["Our DFT code, r²SCAN+U single point with Bader charges (30 atoms, 120 k-points, spin-polarised): 66 s on 16 vCPUs (AMD EPYC)."]}}